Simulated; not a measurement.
{"material": "amorphous Ge₁₅Te₅₀Se₃₅", "nominal_atomic_percent": {"Ge": 15.0, "Se": 35.0, "Te": 50.0}, "how_its_cells_were_made": "A learned potential (a NEP) cooled 6 melts of about 100 atoms (starting temperature 1200 K) at 0.7 K/ps, under 0.3 GPa, and another, PET-MAD, annealed them. VASP, in r²SCAN+rVV10 without spin, then relaxed each glass's atoms and volume at 0 K. The melts were cooled under a load, which was chosen to bring six trial glasses near their measured densities. So fast a quench leaves more disorder than a real glass has, and the composition may really crystallise or unmix.", "cells": 5, "density": {"method": "The volume that VASP's r²SCAN+rVV10 gave after the learned potential's quench.", "known_error": "It was about 4% under the measured density in 32 chalcogenide glasses and films.", "g_per_cm3": 5.01}, "thermal_conductivity": {"method": "Calculated by the harmonic theory of Allen and Feldman, in r²SCAN+rVV10 without spin, by our plane-wave PAW DFT code. That relaxed each cell's atoms again at its volume, to 0.003 eV/Å, and found its force constants by perturbation theory, at 300 eV and Γ. They were interpolated to 4×4×4 wavevectors, with the long-ranged forces of the Born charges. Those forces are left out in cell 3, where the filled and empty levels at that k-point, which may be a defect's, lie within 0.5 eV, and the levels there are smeared by 0.05 eV. A mode's diffusivity sums its couplings to the others by the heat flux, and we gave that sum's delta function a Gaussian's standard deviation of 0.29 to 0.31 meV, which is four spacings of the lower half of the modes. The modes have Bose–Einstein statistics, and the structure is frozen at every temperature. Anharmonicity, the long free paths of sound waves, any electrons' heat and a film's interfaces are left out.", "known_error": "It usually reads low, and it failed its check on changes. For about 35 chalcogenide glasses and films at room temperature, it gave a median of about 0.75 of the measured value, and 0.6 to 1.15 for eight in ten. Most bulk selenides read about 0.7, as did Ge₂Sb₂Te₅, the best-measured film, while one laboratory's films and two Te-rich glasses mostly read high. It followed the changes among bulk Ge–Ga–Se glasses, but among like tellurides it did worse than assuming none. Other temperatures are unchecked, and many such glasses soften or crystallise below 600 K.", "numerical_tests": "In tests on about ten chalcogenide cells, another k-point moved the value at 300 K by up to 4%, and the recommended 500 eV by about 1% at most. Leaving out the Born charges' forces lowered it by 2 to 6%. VASP's force constants, with our own sum, gave 7% more in one cell. Twice the atoms moved GeSe₂'s by −1 ± 3%.", "cautions": ["Some of these results are doubtful; see the notes after them."], "at_300_k_w_per_m_k": 0.121, "its_standard_error_over_the_cells": 0.003, "by_cell_at_300_k_w_per_m_k": {"1": 0.121, "2": 0.111, "3": 0.127, "4": 0.124, "5": 0.119}, "thermal_diffusivity_at_300_k_mm2_per_s": 0.103, "by_temperature_w_per_m_k": {"100 K": 0.114, "150 K": 0.118, "200 K": 0.119, "250 K": 0.12, "300 K": 0.121, "400 K": 0.121, "500 K": 0.121, "600 K": 0.121}, "notes_on_the_results": {"cautions": ["In cell 5, some interpolated modes away from Γ are imaginary, and are left out."]}}, "minimum_thermal_conductivity": {"method": "Cahill and Pohl's formula, for comparison, with the speeds of sound from Voigt's averages of VASP's r²SCAN+rVV10 elastic constants. For those a learned potential proposed how the ions follow a strain.", "known_error": "It reads high. For about 35 chalcogenides, the value at 300 K was a median 1.3 times the measured one, and 1.1 to 2.1 for eight in ten. Such cells' Young's moduli average about 14% under the measured ones, so the speeds are probably a little low.", "longitudinal_and_transverse_speeds_km_per_s": [2.1, 1.12], "at_300_k_w_per_m_k": 0.23, "at_high_temperature_w_per_m_k": 0.23}, "thermodynamics": {"method": "Our harmonic sums over the same r²SCAN+rVV10 modes of our DFT code, at constant volume.", "known_error": "They weren't checked against measurements. They leave out anharmonicity, expansion, the glass transition and the configurational entropy.", "heat_capacity_j_per_g_k": {"100 K": 0.186, "150 K": 0.212, "200 K": 0.224, "250 K": 0.231, "300 K": 0.234, "400 K": 0.238, "500 K": 0.24, "600 K": 0.241}, "vibrational_entropy_at_300_k_j_per_k_and_mole_of_atoms": 46.3, "zero_point_energy_mev_per_atom": 22.1}, "vibrations": {"method": "Our sums over the same harmonic r²SCAN+rVV10 modes and Allen–Feldman diffusivities of our DFT code, with the cells pooled. A participation ratio is 1 where all atoms share a mode's energy equally.", "known_error": "They weren't checked against measurements. In four cells of various glasses, VASP's wavenumbers agreed within about 5 cm⁻¹ (root mean square). So small a cell describes the lowest band poorly, and overstates a localised mode's participation ratio.", "columns": ["per cent of the modes", "their mean diffusivity in mm²/s", "per cent of the conductivity at 300 K", "their mean participation ratio at Γ", "per cent of the infrared intensity at Γ, by the Born charges of cells 1, 2, 4 and 5"], "by_wavenumber_per_cm": {"0 to 20": [3.8, 0.409, 15.6, 0.37, 0.5], "20 to 40": [12.1, 0.242, 29.5, 0.44, 2.7], "40 to 60": [14.1, 0.166, 23.7, 0.44, 4.6], "60 to 80": [13.5, 0.116, 15.8, 0.42, 5.6], "80 to 100": [10.7, 0.076, 8.2, 0.34, 7.1], "100 to 120": [6.1, 0.036, 2.2, 0.22, 4.1], "120 to 140": [3.9, 0.026, 1.0, 0.13, 5.3], "140 to 160": [5.4, 0.018, 0.9, 0.1, 5.7], "160 to 180": [7.4, 0.015, 1.1, 0.11, 6.1], "180 to 200": [4.1, 0.01, 0.4, 0.08, 3.4], "200 to 220": [3.6, 0.004, 0.1, 0.05, 3.5], "220 to 240": [2.2, 0.005, 0.1, 0.05, 6.1], "240 to 260": [4.6, 0.016, 0.7, 0.09, 21.9], "260 to 280": [3.6, 0.011, 0.3, 0.08, 11.3], "280 to 300": [3.8, 0.014, 0.5, 0.09, 9.3], "300 to 320": [1.1, 0.006, 0.1, 0.07, 2.8], "320 to 340": [0.1, 0.0, 0.0, 0.04, 0.1]}}, "dielectric_response": {"method": "Perturbation theory in r²SCAN+rVV10 by our DFT code, on one shifted k-point, with the ions' part from the harmonic modes at Γ. One soft mode can dominate that part in a cell, so these are medians over cells 1, 2, 4 and 5.", "known_error": "These weren't checked against measurements, and defect levels in a quenched cell's gap can inflate them. In 99 chalcogenide cells the electronic constant was a median 6% above that of a method in VASP, and the static one 9%. In cells 1 and 5, the program warned that the k-points may be too few for this response.", "electronic_dielectric_constant": 10.7, "static_dielectric_constant": 16.9, "mean_born_charges_e": {"Ge": 2.52, "Se": -1.32, "Te": 0.17}}, "notes_on_the_results": {"remarks": ["One melt gave no relaxation. The relaxation stalled."]}, "run_times": ["r²SCAN+rVV10 relaxation, perturbation theory with a field and Allen–Feldman sums in our DFT code, 4 runs (100 atoms): 2,438 to 3,115 s each on 16 vCPUs (AMD EPYC).", "r²SCAN+rVV10 relaxation, perturbation theory and Allen–Feldman sums in our DFT code (100 atoms): 3,155 s on 16 vCPUs (AMD EPYC)."]}